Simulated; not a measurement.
{"formula": "LaPd3Ge2", "space_group": "C2/m", "property": "orbital make-up of the electronic states", "method": {"name": "r²SCAN, with Löwdin's projections of the states", "program": "our DFT code", "known_error": "In our tests on 61 crystals, our DFT code and VASP agreed within 0.05 eV on a centre and 1 point on a share nine times in ten, but another choice of orbitals often changes a share by 10 to 60% of itself, and typically moves a centre by 0.1 eV, or by 0.3 for an early metal's d and 0.7 for a metal's p."}, "notes": ["Our DFT code projects the states on free atoms' orbitals, made orthogonal by Löwdin's method, and our own script averages over energy, so counts and shares are approximate.", "A shell's centre is the mean energy of the middle 80% of its filled states, over all its element's atoms, and its marks are the means around their 10% and 90% points. Its count includes its share of the bonds, so a formally empty shell has one too.", "Energies are from the Fermi level, and states are counted down to −12 eV, or −17 for La 5d, Ge 4s and Ge 4p. A shell may have gaps between its marks, so its centre is a mean and needn't be a level. Weight in a distant band can pull a mark far out, and the centre too.", "Densities of states are of both spins, and are converged to about 5%, except beside narrow peaks and in dips. Those at the Fermi level are averaged over about 0.1 eV, so beside a steep edge they take in its tail.", "The rest of the states lies in shells that aren't named, such as most elements' outer s, or in no orbital, as between the atoms. Most metals' empty p shells aren't projected on, so their neighbours' counts and shares take in part of that weight.", "The d shell of La is wide enough to take in part of the neighbours' states, so its weight in the filled states and at the Fermi level can be too high.", "The f shell of La is empty in the free atom, so its count is mixed in from other states, and its weight in the filled states and at the Fermi level depends much on the projection."], "structure": {"cell": {"a": 16.79, "b": 4.132, "c": 10.138, "beta": 108.45}, "sites": [["La", "2a", 0, 0, 0], ["La", "4i", 0.1542, 0, 0.6963], ["Pd", "2d", 0, 0.5, 0.5], ["Pd", "4i", 0.0445, 0, 0.3345], ["Pd", "4i", 0.2189, 0, 0.3924], ["Pd", "4i", 0.3212, 0, 0.0359], ["Pd", "4i", 0.3731, 0, 0.7994], ["Ge", "4i", 0.2001, 0, 0.1307], ["Ge", "4i", 0.3628, 0, 0.5507], ["Ge", "4i", 0.4661, 0, 0.2247]], "relaxed_in": "r²SCAN", "starting_structure": "a calculated one from the Alexandria database"}, "values": {"filled_shells": {"La 5d": {"electrons_per_atom": 2.1, "centre_eV": -2.63, "lower_mark_eV": -7.4, "upper_mark_eV": -0.4}, "La 4f": {"electrons_per_atom": 0.2, "centre_eV": -2.03, "lower_mark_eV": -5.1, "upper_mark_eV": -0.2}, "Pd 4d": {"electrons_per_atom": 9.2, "centre_eV": -3.36, "lower_mark_eV": -5.0, "upper_mark_eV": -1.8}, "Ge 4s": {"electrons_per_atom": 1.4, "centre_eV": -8.89, "lower_mark_eV": -10.4, "upper_mark_eV": -2.9}, "Ge 4p": {"electrons_per_atom": 2.8, "centre_eV": -3.25, "lower_mark_eV": -5.5, "upper_mark_eV": -0.5}}, "states_at_the_fermi_level_per_eV_per_atom": 0.44, "mean_states_per_eV_per_atom_in_ranges_from_the_fermi_level": {"−1.5 to 0 eV": 0.5, "−0.3 to 0 eV": 0.51, "0 to 0.3 eV": 0.45, "0 to 1.5 eV": 0.4}, "shares_at_the_fermi_level_percent": {"Ge 4p": 35, "Pd 4d": 32, "La 5d": 20, "La 4f": 3, "Ge 4s": 2, "the rest": 7}, "states_at_the_fermi_level_per_eV_per_atom_of_its_element": {"La 5d": 0.54, "La 4f": 0.075, "Pd 4d": 0.28, "Ge 4s": 0.03, "Ge 4p": 0.47}}, "ground_state": {"method": "r²SCAN", "program": "our DFT code", "energy_above_hull_meV_per_atom": 0, "magnetic_order": "none"}, "notes_on_the_results": {"notes": ["Within 1.5 eV of the Fermi level the density of states, per eV and atom and averaged over about 0.1 eV, is highest (0.59) at the lower end of that range. Within 1.5 eV of the Fermi level it is lowest (0.29) at +1.15 eV."]}, "run_times": {"this_property": ["Our DFT code, r²SCAN single point with density of states (18 atoms, 324 k-points, 2,023-point k-mesh for the density of states): 3.4 min on 16 vCPUs (AMD EPYC)."]}}